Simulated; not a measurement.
{"formula": "Ca5Au4Bi", "space_group": "P4/mmm", "property": "plasma frequency and Fermi velocity", "method": {"name": "r²SCAN", "program": "The DFT code and BoltzTraP2 26.3.1", "known_error": "In our tests on 28 metals, its plasma frequencies missed the measured ones by 13% in the median and were mostly too high, most of all in the magnets Fe and FeSn, at 1.7 and 2.6 times the measured."}, "notes": ["BoltzTraP2 interpolated the bands from 3672 irreducible k-points. The sums over the Fermi surface are at 300 K, without spin–orbit coupling. The plasma frequency is Drude's, unscreened. All electrons are taken to have one mean free path λ, which isn't calculated. Correlations that make electrons heavier are left out."], "values": {"plasma_frequency_eV": 5.7, "rms_fermi_velocity_1e5_m_per_s": 7.2, "resistivity_times_mean_free_path_1e-16_ohm_m2": 12.2, "lowest_plasma_frequency_eV": 3.59, "highest_plasma_frequency_eV": 6.5, "resistivity_times_mean_free_path_along_best_axis_1e-16_ohm_m2": 9.47, "resistivity_times_mean_free_path_along_worst_axis_1e-16_ohm_m2": 28.9}, "structure": {"cell": {"a": 3.664, "c": 18.492}, "sites": [["Ca", "1a", 0, 0, 0], ["Ca", "2g", 0, 0, 0.1915], ["Ca", "2g", 0, 0, 0.3819], ["Au", "2h", 0.5, 0.5, 0.0946], ["Au", "2h", 0.5, 0.5, 0.2861], ["Bi", "1d", 0.5, 0.5, 0.5]], "relaxed_in": "r²SCAN", "starting_structure": "a calculated one from the Alexandria database"}, "ground_state": {"method": "r²SCAN", "program": "dft", "energy_above_hull_meV_per_atom": 81, "magnetic_order": "none"}, "notes_on_the_results": {"notes": ["The plasma frequency is 6.50 eV in the ab plane and 3.59 along c, with a root mean square of 5.70. On their own k-mesh, these sums have 0.60 states per eV and atom at the Fermi level.", "The resistivity times λ is 9.47 × 10⁻¹⁶ Ω m² in the ab plane and 28.9 along c, with a harmonic mean of 12.2."]}, "run_times": {"this_property": ["r²SCAN single point with band energies (10 atoms, 256 k-points, bands at 45 k-points): 22 s on 4 vCPUs (AMD EPYC).", "r²SCAN single point with band energies, 14 runs (10 atoms, 256 k-points): from 10 s (bands at 240 k-points) to 36 s (bands at 918 k-points) on 16 vCPUs (AMD EPYC), summing to 5.2 min.", "BoltzTraP2, band interpolation and Boltzmann transport, 5 runs (10 atoms): from 16 s (9 bands, 45 irreducible k-points) to 41 s (10 bands, 1,368 irreducible k-points) on 4 vCPUs (AMD EPYC), summing to 1.9 min.", "BoltzTraP2, band interpolation and Boltzmann transport (10 atoms, 10 bands, 3,672 irreducible k-points): 83 s on 32 vCPUs (AMD EPYC).", "Together these used 2.3 vCPU-hours."]}}